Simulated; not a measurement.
{"formula": "CuAlTeSe", "space_group": "Cc", "property": "Raman spectrum", "method": {"name": "harmonic modes at Γ, from force constants, Born charges and Raman tensors by perturbation theory in r²SCAN, with Placzek's formula for a powder's areas at 532 nm and 300 K, off resonance", "program": "The DFT code, with our own scripts for the modes, their symmetries and their areas", "known_error": "In our tests on 40 insulators, half of 110 measured Raman lines were met within 1.4%, and nine in ten within 7%; the line of largest area was the one that is measured strongest in 8 of 10 crystals (whose spectra we took from memory), and no efficiency was set against a measured one."}, "notes": ["Strongest means of largest area. Widths aren't calculated, and a narrow line may stand taller.", "Only a few kinds of bond are examined in naming a mode's motion, so it may also stretch others.", "Copper's filled 3d levels lie too high in r²SCAN, which often makes the gap far too narrow, so the electrons' response may be several times too large.", "Stability away from Γ wasn't calculated.", "The values leave out spin–orbit coupling.", "The remaining notes are on the crystal's structure and ground state.", "r²SCAN puts Cu's and Ag's filled d levels too high, so such a compound's gap is typically 0.6 to 1.1 eV too narrow, and can close."], "caution": "Some of these results are doubtful; see the notes after them.", "values": {"lines_allowed_by_symmetry": 21, "strongest_line_cm-1": 163, "strongest_line_percent_of_area": 55, "strongest_line_efficiency_1e-9_per_cm_per_sr": 3100, "total_efficiency_1e-9_per_cm_per_sr": 5600, "lines": [{"frequency_cm-1": 63, "symmetry": "A′", "area_percent_of_strongest": 3, "kinetic_energy_and_motion": "Cu 50%, Te 29%, Se 19%"}, {"frequency_cm-1": 64, "symmetry": "A″", "area_percent_of_strongest": 4, "kinetic_energy_and_motion": "Cu 49%, Te 33%, Se 16%"}, {"frequency_cm-1": 86, "symmetry": "A′", "area_percent_of_strongest": 2, "kinetic_energy_and_motion": "Te 40%, Cu 37%"}, {"frequency_cm-1": 90, "symmetry": "A″", "area_percent_of_strongest": 2, "kinetic_energy_and_motion": "Cu 53%, Te 26%"}, {"frequency_cm-1": 98, "symmetry": "A″", "area_percent_of_strongest": 4, "kinetic_energy_and_motion": "Te 48%, Cu 21%, Se 18%"}, {"frequency_cm-1": 100, "symmetry": "A′", "area_percent_of_strongest": 3, "kinetic_energy_and_motion": "Se 44%, Te 21%, Al 18%"}, {"frequency_cm-1": 147, "symmetry": "A′", "area_percent_of_strongest": 7, "kinetic_energy_and_motion": "Cu 62%, Te 35%"}, {"frequency_cm-1": 147, "symmetry": "A″", "area_percent_of_strongest": 4, "kinetic_energy_and_motion": "Cu 66%, Te 26%"}, {"frequency_cm-1": 154, "symmetry": "A″", "area_percent_of_strongest": "<1", "kinetic_energy_and_motion": "Te 58%, Se 29%"}, {"frequency_cm-1": 163, "symmetry": "A′", "area_percent_of_strongest": 100, "kinetic_energy_and_motion": "Se 69%, Te 21%"}, {"frequency_cm-1": 166, "symmetry": "A′", "area_percent_of_strongest": 10, "kinetic_energy_and_motion": "Cu 48%, Te 46%"}, {"frequency_cm-1": 171, "symmetry": "A″", "area_percent_of_strongest": 7, "kinetic_energy_and_motion": "Se 39%, Cu 38%, Te 20%; stretches Cu–Se"}, {"frequency_cm-1": 173, "symmetry": "A″", "area_percent_of_strongest": 1, "kinetic_energy_and_motion": "Se 54%, Cu 33%; stretches Cu–Se"}, {"frequency_cm-1": 183, "symmetry": "A″", "area_percent_of_strongest": 9, "kinetic_energy_and_motion": "Se 72%, Te 20%"}, {"frequency_cm-1": 184, "symmetry": "A′", "area_percent_of_strongest": 19, "kinetic_energy_and_motion": "Se 62%, Cu 36%; stretches Cu–Se"}, {"frequency_cm-1": 296, "symmetry": "A′", "area_percent_of_strongest": "<1", "kinetic_energy_and_motion": "Al 83%, Te 17%"}, {"frequency_cm-1": 311, "symmetry": "A″", "area_percent_of_strongest": "<1", "kinetic_energy_and_motion": "Al 82%; stretches Al–Se"}, {"frequency_cm-1": 322, "symmetry": "A′", "area_percent_of_strongest": "<1", "kinetic_energy_and_motion": "Al 77%, Se 22%; stretches Al–Se"}, {"frequency_cm-1": 325, "symmetry": "A″", "area_percent_of_strongest": "<1", "kinetic_energy_and_motion": "Al 89%"}, {"frequency_cm-1": 335, "symmetry": "A′", "area_percent_of_strongest": 1, "kinetic_energy_and_motion": "Al 85%; stretches Al–Se"}, {"frequency_cm-1": 352, "symmetry": "A″", "area_percent_of_strongest": "<1", "kinetic_energy_and_motion": "Al 88%; stretches Al–Se"}], "optical_modes_by_where_symmetry_allows_them": {"Raman and infrared": "10A′ + 11A″"}, "mean_electronic_permittivity": 7.87}, "structure": {"cell": {"a": 8.228, "b": 8.225, "c": 7.037, "beta": 124.99}, "sites": [["Cu", "4a", 0, 0.1375, 0], ["Al", "4a", 0.0245, 0.3869, 0.499], ["Te", "4a", 0.1355, 0.1218, 0.7498], ["Se", "4a", 0.1385, 0.3758, 0.2491]], "relaxed_in": "r²SCAN", "starting_structure": "a calculated one from the Open Quantum Materials Database"}, "ground_state": {"method": "r²SCAN", "program": "dft", "energy_above_hull_meV_per_atom": 16, "magnetic_order": "none"}, "notes_on_the_results": {"notes": ["In the vibration at 163 cm⁻¹, with the largest move of an atom taken as 0.1 Å, the first-order changes of length include +0.04 Å for Al–Se (2.42 to 2.43 Å long), −0.09 to −0.05 Å for Cu–Se (2.43 to 2.44 Å long), −0.03 to +0.02 Å for Cu–Te (2.57 to 2.58 Å long) and +0.04 to +0.05 Å for Al–Te (2.62 Å long).", "With a least direct gap of only 1.51 eV in r²SCAN, the Raman strengths are rough, and in our test a gap of 1.2 eV gave ZnO the wrong strongest line. They grow fast as a gap narrows, so any error in the gap shows in them, and a laser of 2.33 eV that is near the real gap, or above it, gives other strengths, by resonance.", "Polar modes are given at their transverse frequencies, with only the Raman area that is scattered within about 15 cm⁻¹ of those. Their longitudinal and oblique waves scatter at other frequencies, up to 363 cm⁻¹, and are left out of the lines, the total and the shares."]}, "run_times": {"this_property": ["r²SCAN DFPT Γ-point phonons, permittivity and Born charges with their ground state (8 atoms, 75 k-points, 320-point k-mesh for the density and further k-points of its own for the field's response): 83 s on 16 vCPUs (AMD EPYC).", "r²SCAN DFPT Raman tensors and χ⁽²⁾ with their ground state (8 atoms, 4×4×4 k-mesh, 448-point k-mesh for the density and further k-points of its own for the field's response): 7.2 min on 16 vCPUs (AMD EPYC).", "Together these used 2.3 vCPU-hours."]}}